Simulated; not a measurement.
{"formula": "TmOI", "space_group": "P4/nmm", "property": "point defect", "of": {"defect": "Mg on Tm's site"}, "method": {"name": "r²SCAN+rVV10 supercell at one k-point, searched from several starting structures in PBEsol, relaxed in VASP, given its energies by single points in our DFT code, corrected for its size, and set against HSE06's band edges", "program": "VASP 6.6.1 for the supercells' structures, with our DFT code for their energies, our DFT code for the band edges and the permittivity, and pydefect 0.10.1 for the correction", "known_error": "Twenty-four acceptors' levels were 0.26 eV from measured ones on average, and mostly too deep, and localised holes were up to 0.8 eV too deep; formation energies were 0.5 eV off for Schottky and Frenkel pairs, nearly all in halides, and a like calculation of neutral oxygen vacancies was 0.8 eV off. All those tests but the oxygen vacancies' had VASP's energies for the supercells, and not our DFT code's. The cells weren't relaxed again in our DFT code, which would usually change the energies only slightly."}, "notes": ["Charges from +1 to −1 were calculated, in a supercell of 48 atoms whose images lie 10.9 Å apart. There, at one mean-value k-point, away from Γ, VASP relaxed eight defect structures with PBEsol, and then, with r²SCAN+rVV10, the best at each charge that the defect held. A relaxation stops, often at its first step in the second functional, once it is predicted to gain under 4 meV more in the first or 8 meV in the second, and that gain is counted. One that runs out of steps may have up to 50 meV left. The size correction (after Kumagai and Oba) uses a static permittivity of 5.8 to 15.6 by axis.", "The competing phases have Tm only as trivalent, so a real phase with another valence could raise the defect's least cost.", "The remaining notes are on the crystal's structure and ground state.", "Tm is calculated as trivalent, with its 4f electrons held in the core, so their moment and levels are left out. Its PAW file is pslibrary's, regenerated with an added f projector that was set by agreement with VASP.", "Tm's empty 4f level may really lie below the conduction band, and narrow the gap.", "The gap in r²SCAN+rVV10 is usually too narrow, unless a real 4f level lies inside it.", "With spin–orbit coupling a gap in r²SCAN+rVV10 is usually too narrow, so it needn't be nearer the real one than the gap without.", "The ground state's values with spin–orbit coupling are our DFT code's without it, plus the changes that VASP finds in r²SCAN, since our DFT code can't add it with our PAW files that hold 4f electrons in the core."], "caution": "Some of these results are doubtful; see the notes after them.", "structure": {"origin_choice": 2, "cell": {"a": 3.85, "c": 9.156}, "sites": [["Tm", "2c", 0.25, 0.25, 0.1155], ["O", "2a", 0.75, 0.25, 0], ["I", "2c", 0.25, 0.25, 0.6786]], "relaxed_in": "r²SCAN+rVV10", "starting_structure": "a measured one from the Crystallography Open Database"}, "values": {"host_band_gap_eV": 4.27, "stable_charges": [0, -1], "further_charges_may_be_stable": true, "transition_levels": [{"charges": "0/-1", "above_valence_band_eV": 0.7, "below_conduction_band_eV": 3.57, "kind": "hole localised at the defect"}], "formation_energy_with_fermi_level_at_valence_band_top_eV": {"0": 2.25, "-1": 2.94}, "formation_energy_with_fermi_level_in_mid_gap_eV": 0.81, "growth_for_these_energies": {"favours_the_defect": "most", "chemical_potentials_from_elements_at_0_K_eV": {"Mg": -1.55, "Tm": -3.72}, "in_equilibrium_with": ["I₂ gas at 1000 K and 1 bar", "solid MgO from the Materials Project"]}, "unpaired_electrons_outside_4f_shells": {"0": 1, "-1": 0}}, "ground_state": {"method": "r²SCAN+rVV10", "program": "our DFT code", "energy_above_hull_meV_per_atom": 0, "magnetic_order_without_4f_moments": "none"}, "notes_on_the_results": {"notes": ["Aligned by the mean electrostatic potential, HSE06's valence-band top lies 0.34 eV below r²SCAN+rVV10's, and its conduction-band bottom 0.23 eV above r²SCAN+rVV10's, whose gap is 3.70 eV with the supercell's settings. These values leave out spin–orbit coupling, which narrows the ground state's gap by 0.22 eV. The 4f electrons of Tm are held in the core, so any band edge, level or trapping that they would bring is left out. Unless it is said below, a deep level stays put while those edges move, so its depth changes by that edge's shift.", "The formation energies and levels are from single points in our DFT code with r²SCAN+rVV10, at the same k-point, on the structures that VASP relaxed: the perfect cell's and the defect's at charges of +1 and −1, and also as the trapped hole distorts it. The elements' energies are our DFT code's too, as the chemical potentials are. The structures, the spins, the orbitals that decide which states count and the relaxation that follows a capture are VASP's. So are r²SCAN's own gap and band edges above, and the energy by which the perfect crystal traps a carrier, which therefore compares only roughly with the energies here. Our DFT code holds the 4f electrons of Tm in the core too, with an f projector that was set by agreement with VASP.", "At the level (0/−1) the hole is localised on a pair of I that were 3.83 Å apart. Its energy is taken from the orbital that it empties, in the distorted cell with that orbital filled, since r²SCAN would spread it out, and moves with the valence-band top from r²SCAN to HSE06. In our tests holes that spread this far over their neighbours came out 0.2 to 0.3 eV too deep in a cell of the usual size. It isn't known whether the defect can turn positive, since no starting structure put a second hole into the first one's distortion.", "At a charge of −1, it has 4 O at 2.05 Å, where Tm had 4 O at 2.20 Å, and lies 0.4 Å off the site. At a charge of 0 the defect has the localised hole. It is shared by two I, which close from 3.83 to 3.53 Å and hold 32% and 24% of its orbital.", "The following capture's numbers are only for information, and aren't settled, since the carrier is loosely trapped, and in GaN such a one's emission came out 0.8 eV too low. At a charge of 0 the defect can capture an electron from the conduction-band bottom, which frees 3.57 eV. The atoms then move, by 3.9 amu^½ Å in mass-weighted distance, and give 0.50 eV to phonons, so the emission peaks at 3.07 eV. Of that relaxation, 0.24 eV is the correction for the cell's size, mostly for the ions' polarisation beyond it. The motion and its forces are only those within the cell. By the forces that set off that motion, the phonons' mean energy is 23 meV, and so the Huang–Rhys factor is 22. That makes the band 0.25 eV wide at half its height in the cold, and 0.39 eV at 300 K. The two states' parabolas cross 4.7 eV up, which is the classical barrier to capture without light. Any error in HSE06's gap passes into these energies.", "By this method a hole also traps itself in the perfect crystal, by perhaps 0.25 eV, so no more than the rest of its depth binds it to the defect.", "With the Fermi level at the valence-band top, the formation energy is 5.09 eV at a charge of +1. By these runs that charge is never stable, and in a larger cell the defect may not keep it.", "I₂ and O₂ are taken as no richer than at 1000 K and 1 bar, and all else is at 0 K. With the Fermi level less than 1.33 eV below the conduction-band bottom its energy is below zero, so it would form until it had pushed the Fermi level back.", "Only the nearest neighbours are listed, so longer bonds may be left out. HSE06 often makes so wide a gap too narrow, by a few tenths of an eV or, in the widest, by over 2 eV, so levels may lie further from one edge or both than is given, and one just inside the true gap may be missed. The edges' error also passes into the formation energies of charged states, and of those with a shallow or localised carrier.", "The remaining notes are on the crystal's structure and ground state.", "Learned potentials relaxed some other structures of this formula and put them higher, and DFT didn't calculate them, so one may still be lower.", "The ground state's band edges weren't searched for again with spin–orbit coupling, so its gap with that may be too wide."]}, "run_times": {"this_property": ["Our DFT code, r²SCAN single point, 2 runs (6 atoms): 8 s (294 k-points) and 10 s (72 k-points) on 4 vCPUs (Intel Xeon).", "Our DFT code, r²SCAN single point with band energies, 3 runs (6 atoms): from 6 s (72 k-points, bands at 13 k-points) to 8 s (72 k-points, bands at 65 k-points) on 4 vCPUs (Intel Xeon), summing to 20 s.", "Our DFT code, HSE06 single point with band energies (6 atoms, 36 k-points, bands at 1 k-point): 10 s on 16 vCPUs (AMD EPYC).", "Our DFT code, r²SCAN DFPT Γ-point phonons, permittivity and Born charges with their ground state (6 atoms, 72 k-points, 480-point k-mesh for the field's response in a reduced basis, 1,536-point k-mesh for the sum of the electric susceptibility): 11 min on 4 vCPUs (Intel Xeon).", "pydefect, finite-size charge corrections, 16 runs: 1 to 3 s each on 4 vCPUs (AMD EPYC), summing to 31 s.", "Our DFT code, r²SCAN+rVV10 single point, 4 runs (48 atoms, 1 k-point): from 21 s to 46 s (both of those: charged cell) on 16 vCPUs (Intel Xeon), summing to 2.2 min.", "Our DFT code, r²SCAN+rVV10 single point with band energies, 2 runs (6 atoms, 128 k-points): 7 s (bands at 4 k-points) and 7 s (bands at 18 k-points) on 16 vCPUs (Intel Xeon).", "Its runs, timed or not, include those on the perfect crystal, and any on an element, but not those behind its hull of competing phases."]}}